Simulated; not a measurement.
{"formula": "Sr3In2Sn4", "space_group": "C2/m", "property": "electric field gradients and quadrupole couplings", "method": {"name": "r²SCAN", "program": "dft", "known_error": "In our tests on 74 crystals, 83 quadrupole couplings of various elements lay typically 10% from the measured ones, and within 25% four times in five, though small ones can be far off."}, "notes": ["The gradients are for atoms at rest. Vzz is the tensor's principal value of largest size. A coupling is the size of eQVzz/h, for the isotope's tabulated quadrupole moment Q (Stone, IAEA, INDC(NDS)-0833, 2021). A site's number counts its element's sites in the structure's order.", "Spin–orbit coupling is left out, which can move the gradients at and beside In and Sn. In our tests it moved some heavy elements' by next to nothing, and Bi's in Bi₂Se₃ by over half."], "caution": "Some of these results are doubtful; see the notes after them.", "structure": {"cell": {"a": 13.38, "b": 4.631, "c": 9.9, "beta": 111.02}, "sites": [["Sr", "2a", 0, 0, 0], ["Sr", "4i", 0.384, 0, 0.3133], ["In", "4i", 0.2979, 0, 0.6552], ["Sn", "4i", 0.0885, 0, 0.3884], ["Sn", "4i", 0.2989, 0, 0.955]], "relaxed_in": "r²SCAN", "starting_structure": "a calculated one from the Alexandria database"}, "values": {"sites": {"Sr1": {"Vzz_1e21_V_per_m2": -1.98, "asymmetry": 0.77, "isotope": "87Sr", "quadrupole_coupling_size_MHz": 14.6, "highest_NQR_line_MHz": 2.31}, "Sr2": {"Vzz_1e21_V_per_m2": -1.53, "asymmetry": 0.71, "isotope": "87Sr", "quadrupole_coupling_size_MHz": 11.3, "highest_NQR_line_MHz": 1.8}, "In": {"Vzz_1e21_V_per_m2": 8.36, "asymmetry": 0.67, "Vzz_axis": "at 87° to its shortest bond (to Sn)", "isotope": "115In", "quadrupole_coupling_size_MHz": 156, "highest_NQR_line_MHz": 25.0}, "Sn1": {"Vzz_1e21_V_per_m2": 6.04, "asymmetry": 0.12}, "Sn2": {"Vzz_1e21_V_per_m2": -14.8, "asymmetry": 0.2}}}, "ground_state": {"method": "r²SCAN", "program": "dft", "energy_above_hull_meV_per_atom": 37, "magnetic_order": "none"}, "notes_on_the_results": {"notes": ["By Löwdin's projections, In's p orbital along the axis of Vzz holds 0.59 electrons, and the two across it 0.70 each on average. These counts move charge from anions to cations, so they compare only between sites with like neighbours, and to about 0.03 electron. In our tests an imbalance of under 0.2 electron followed the gradient poorly.", "At Sr1, Sr2, Sn1 and Sn2, a coarser mesh of k-points may change the gradient by up to a quarter, or by 0.04 × 10²¹ V/m² where it is small."]}, "run_times": {"this_property": ["r²SCAN single point with electric field gradients, 2 runs (9 atoms): 22 s (768 k-points) and 31 s (1,512 k-points) on 16 vCPUs (AMD EPYC).", "r²SCAN single point (9 atoms, 375 k-points): 17 s on 16 vCPUs (AMD EPYC).", "Together these used 19 vCPU-minutes."]}}